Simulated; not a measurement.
{"formula": "K2AuP", "space_group": "Cmcm", "property": "doping limits", "method": {"name": "r²SCAN+rVV10 supercells of the charged native defects, at one k-point, corrected for their size, and set against HSE06's band edges", "program": "VASP 6.6.1, with our DFT code for the band edges and the permittivity, and pydefect 0.10.1 for the correction", "known_error": "Where two crystals' limits differed by 0.75 eV or more, the one with the lower value had reached the higher measured carrier density in 26 of 26 p-type pairs, mostly against three oxides, and 36 of 47 n-type ones, and in wide gaps the limits can be too hopeful by 0.7 eV or more."}, "notes": ["The limits are from vacancies of K, Au and P; interstitial K, Au and P; the antisites P on K, P on Au, K on P, Au on P and Au on K. Net charges are in brackets, with any spin. With its electrons paired, each is taken at its usual charges, or, if it has none, at growing charges of both signs, up to one that is too great for it, and beyond 4 only as far as its ions' full charges lead. Unpaired electrons are tried where one of those states has a level for them. A listed state needn't be the defect's stable one anywhere in the gap, and at a high charge may include carriers that the host traps beside it. The supercell has 48 atoms, and its images lie 9.7 Å apart. There, at one mean-value k-point, away from Γ, VASP relaxed 92 defect structures with PBEsol, and then, with r²SCAN+rVV10, each defect's best at each charge that it held. A relaxation stops, often at its first step in the second functional, once it is predicted to gain under 4 meV more in the first or 8 meV in the second, and that gain is counted. One that runs out of steps may have up to 50 meV left. The size correction (after Kumagai and Oba) uses a static permittivity of 7.5 to 15.5 by axis.", "A limit is the Fermi level at which the first of these native defects costs nothing, and says nothing of whether a dopant dissolves or is shallow.", "The remaining notes are on the crystal's structure and ground state.", "The gap in r²SCAN+rVV10 is typically 20 to 30% too narrow, by our tests."], "values": {"host_band_gap_eV": 1.49, "p_type_limit_above_valence_band_eV": -0.59, "n_type_limit_below_conduction_band_eV": -0.41, "growth_for_these_limits": "the best for each doping"}, "structure": {"cell": {"a": 9.68, "b": 7.396, "c": 6.086}, "sites": [["K", "8g", 0.1716, 0.3541, 0.25], ["Au", "4a", 0, 0, 0], ["P", "4c", 0, 0.7485, 0.25]], "relaxed_in": "r²SCAN+rVV10", "starting_structure": "a measured one from the Crystallography Open Database"}, "ground_state": {"method": "r²SCAN+rVV10", "program": "our DFT code", "energy_above_hull_meV_per_atom": 0, "magnetic_order": "none"}, "notes_on_the_results": {"notes": ["Aligned by the mean electrostatic potential, HSE06's valence-band top lies 0.30 eV below r²SCAN+rVV10's, and its conduction-band bottom 0.08 eV above r²SCAN+rVV10's, whose gap is 1.11 eV with the supercell's settings. These values leave out spin–orbit coupling, which narrows the ground state's gap by 0.10 eV. The chemical potentials are bounded by the crystal's competing phases, calculated in our DFT code with r²SCAN+rVV10 at 0 K. Any lower form of its own formula is ignored.", "p-type limit: −0.59 eV, counted from the valence-band top into the gap, and so inside the band. Only with the Fermi level there would P on Au (2+), Au on P (2+) and the P vacancy (+) cost nothing. This is in the growth that favours p-type doping most, with chemical potentials, counted from the elements at 0 K, of −0.21 eV for K, −0.75 eV for Au and −1.13 eV for P.", "In that growth, with the Fermi level at the valence-band top, the formation energies, in the order in which the donors would pin it, are 1.18 eV for P on Au (2+), 1.18 eV for Au on P (2+), 0.59 eV for the P vacancy (+), 1.73 eV for K on P (2+), 1.04 eV for interstitial K (+), 1.10 eV for Au on P (+, spin 1/2), 1.15 eV for P on Au (+, spin 1/2), 3.65 eV for interstitial P (3+), 1.30 eV for interstitial Au (+), 2.98 eV for interstitial P (2+, spin 1/2), 1.83 eV for Au on K (+, spin 1/2), 1.84 eV for interstitial P (+), 3.86 eV for P on K (2+) and 2.58 eV for K on P (+, spin 1/2). Where a defect costs more at a greater charge, by these energies it never takes that charge with the Fermi level in the gap. P on Au (2+) has 2 P at 2.19 Å and 1 Au at 2.54 Å, where Au had 2 P at 2.40 Å, and lies 0.9 Å off the site, and one P atom has moved 0.8 Å towards the defect's site.", "n-type limit: −0.41 eV, counted from the conduction-band bottom into the gap, and so inside the band. Only with the Fermi level there would the K vacancy (−) and the Au vacancy (−) cost nothing. This is in the growth that favours n-type doping most, with chemical potentials, counted from the elements at 0 K, of −0.01 eV for K, −0.57 eV for Au and −1.73 eV for P, in equilibrium with solid K₃Au₂ from our own calculations. The limit depends on how stable solid K₃Au₂ really is, for which only a predicted structure was used.", "In that growth, with the Fermi level at the conduction-band bottom, the formation energies, in the order in which the acceptors would pin it, are 0.41 eV for the K vacancy (−), 0.41 eV for the Au vacancy (−), 1.79 eV for Au on P (2−), 2.80 eV for Au on P (3−, spin 1/2), 4.24 eV for Au on P (4−), 1.17 eV for Au on P (−, spin 1/2), 2.49 eV for P on K (2−), 2.55 eV for P on Au (2−), 4.22 eV for interstitial P (3−), 3.13 eV for interstitial P (2−, spin 1/2), 1.95 eV for the P vacancy (−), 2.16 eV for interstitial P (−), 4.44 eV for K on P (2−), 2.48 eV for P on Au (−, spin 1/2), 2.74 eV for P on K (−, spin 1/2) and 3.60 eV for K on P (−, spin 1/2). Where a defect costs more at a greater charge, by these energies it never takes that charge with the Fermi level in the gap. Around the K vacancy (−), its 4 nearest P (at first 3.27 to 3.55 Å away) move about 0.15 Å outwards, its 5 nearest K (at first 3.32 to 3.73 Å away) move by 0.3 to 0.6 Å inwards, and its 4 nearest Au (at first 3.45 to 3.69 Å away) move about 0.1 Å outwards.", "The P vacancy (3+), the P vacancy (2+), interstitial Au (3+), interstitial Au (2+), P on K (4+), P on K (3+), P on K (+), P on Au (4+), P on Au (3+), K on P (4+), K on P (3+), Au on P (4+), Au on P (3+) and Au on K (2+) are left out, since each doesn't hold that charge here, and takes electrons from the valence band or from distant atoms. The P vacancy (3−), the P vacancy (2−), P on K (4−), P on K (3−), P on Au (4−), P on Au (3−), K on P (4−) and K on P (3−) are left out, since each doesn't hold that charge here, and gives electrons to the conduction band or to distant atoms. Whether a defect holds a charge was tested only in PBEsol or r²SCAN, so a state that is left out might be held with the Fermi level between r²SCAN's band edge and HSE06's. Both limits lie beyond r²SCAN's own band edges, so such a state could pin the Fermi level sooner. A hole or an electron in a wide orbital that is made of a band's own states is taken to move with that band's edge from r²SCAN to HSE06. The formation energies above include that change, which is 0.61 eV for interstitial P (3+), 0.30 eV for interstitial P (2+, spin 1/2), 1.21 eV for P on K (2+), 0.30 eV for Au on K (+, spin 1/2), 0.15 eV for interstitial P (3−), 0.08 eV for interstitial P (2−, spin 1/2), 0.15 eV for K on P (2−), 0.08 eV for K on P (−, spin 1/2) and 0.15 eV for Au on P (4−)."]}, "run_times": {"this_property": ["Our DFT code, r²SCAN single point, 2 runs (8 atoms): 8 s (48 k-points) and 9 s (180 k-points) on 4 vCPUs (AMD EPYC).", "Our DFT code, r²SCAN single point with band energies, 2 runs (8 atoms, 48 k-points): 8 s (bands at 8 k-points) and 9 s (bands at 70 k-points) on 4 vCPUs (AMD EPYC).", "Our DFT code, HSE06 single point with band energies (8 atoms, 105 k-points, bands at 1 k-point): 71 s on 16 vCPUs (AMD EPYC).", "Our DFT code, r²SCAN single point with band energies (8 atoms, 105 k-points, bands at 4 k-points): 8 s on 4 vCPUs (AMD EPYC).", "Our DFT code, r²SCAN DFPT Γ-point phonons, permittivity and Born charges with their ground state (8 atoms, 5×5×5 k-mesh, further k-points of its own for the field's response): 44 s on 16 vCPUs (AMD EPYC).", "pydefect, finite-size charge corrections, 125 runs: 2 to 4 s each on 4 vCPUs, summing to 5.1 min.", "Its runs, timed or not, include those on the perfect crystal, and any on an element, but not those behind its hull of competing phases."]}}